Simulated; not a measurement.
{"formula": "CaSe", "space_group": "Fm-3m", "property": "relaxed structure and ground state", "method": {"name": "r²SCAN+rVV10", "program": "dft", "in_general": "The crystal is relaxed with density functional theory in a plane-wave PAW code, using r²SCAN+rVV10, with spin. That is r²SCAN, a meta-GGA functional, with the nonlocal rVV10 term for dispersion forces. DFT starts from a learned potential's guess (PET-MAD or PET-OMat) where that lies near the starting structure, and from the starting structure too where the guess goes far. A few collinear magnetic orders are tried wherever a moment survives, and the relaxation keeps the starting symmetry unless such an order lowers it. All this is at 0 K, for perfectly ordered crystals, without zero-point energy, spin–orbit coupling or a Hubbard U."}, "values": {"volume_Å3_per_atom": 25.78, "density_g_per_cm3": 3.83, "formation_energy_eV_per_atom": -2.337, "cohesive_energy_eV_per_atom": 4.79, "band_gap_eV": 2.45, "least_direct_gap_eV": 3.41, "magnetic_order": "none"}, "structure": {"cell": {"a": 5.909}, "sites": [["Ca", "4a", 0, 0, 0], ["Se", "4b", 0.5, 0.5, 0.5]], "relaxed_in": "r²SCAN+rVV10", "starting_structure": "a measured one from the Crystallography Open Database", "before_relaxation": {"space_group": "Fm-3m", "cell": {"a": 5.91}, "sites": [["Ca", "4a", 0, 0, 0], ["Se", "4b", 0.5, 0.5, 0.5]]}}, "measured": ["Measured at an unlisted temperature: a = 5.910 Å (Wyckoff, Crystal Structures, volume 1, 1963; COD 9008607). That cell is probably in the old kX units, and so may be 0.2% too short. The relaxed volume is 0.1% smaller."], "notes_on_the_results": {"notes": ["Relaxed CaSe: space group Fm-3m, 2 atoms in the primitive cell, 25.78 Å³ per atom, 3.83 g/cm³", "Neighbours: Ca has 6 Se at 2.95 Å [CaSe₆ octahedron]. Se has 6 Ca at 2.95 Å.", "Formation energy: −2.337 eV per atom, from fcc Ca (space group Fm-3m) and trigonal Se (space group P3_121).", "Magnetism: no moments survive from a start with parallel spins.", "Band gap (r²SCAN+rVV10): 2.45 eV, indirect, from Γ to X. The least direct gap is 3.41 eV, at X."]}, "run_times": {"this_calculation": ["The learned potential PET-MAD, first guess at the structure, which DFT may not use (2 atoms): 12 s on 4 vCPUs (Intel Xeon).", "r²SCAN+rVV10 single point, 2 runs (2 atoms): 5 s (6×6×6 k-mesh, spin-polarised) and 6 s (9×9×9 k-mesh) on 4 vCPUs (Intel Xeon).", "r²SCAN+rVV10 relaxation (2 atoms, 6×6×6 k-mesh, 4 steps): 5 s on 4 vCPUs (Intel Xeon 6975P-C).", "r²SCAN+rVV10 single point with band energies, 2 runs (2 atoms, 6×6×6 k-mesh): 2 s (bands at 46 k-points) and 2 s (bands at 6 k-points) on 4 vCPUs (Intel Xeon 6975P-C).", "Together these used 2.1 vCPU-minutes."]}}